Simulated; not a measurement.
{"stack_from_the_bottom_up": "Ru(0001) | about 12 B atoms per nm² | Ru(0001)", "subject": "The electrical resistance and the adhesion of a join that holds foreign atoms, such as an etch, a precursor or the air leaves, as at the floor of a via in a chip's wiring.", "series": ["Conductors on both sides of about 12 B atoms per nm² (what changes is the conductor)", "B between two crystals of Ru(0001) (what changes is its amount)", "About 12 foreign atoms per nm² between two crystals of Ru(0001) (what changes is their element)"], "method": {"structure": "Plane-wave PAW r²SCAN in our DFT code, at 0 K, with a smooth cutoff centred on 450 eV and no spin–orbit coupling. The slab has 97 atoms and 57 Å², with vacuum beyond it and a dipole correction. Its crystals share one plane lattice, at which each bulk was relaxed along the normal. Each lead's outer planes keep that bulk's spacing, and the upper ones move as one block. The rest was relaxed with 12 k-points in the plane and 0.2 eV of Gaussian smearing, without spin.", "search": "The learned potentials PET-MAD-XS and PET-MAD proposed forms, in 990 relaxations and short anneals. Those varied each crystal's translation and twin, the foreign atoms' places, and the number of each lead's atoms at its face (by whole formula units), which come from or go to its bulk. 4 of 4 independent searches ended within 0.01 J/m² of PET-MAD's lowest. r²SCAN relaxed 15 forms, and the lowest that kept both leads' crystals whole is given. The faces, their orientation and the repeat were chosen, and the foreign atoms were kept at the join and from forming a gas's molecules, so their loss wasn't tried.", "resistance": "Landauer transmission at zero bias between two semi-infinite perfect crystals, from plane-wave PAW DFT in our DFT code, in r²SCAN, PBEsol and LAK (the meta-GGA of Lebeda, Aschebrock and Kümmel), all on one structure. The junction's potential comes from a slab of 196 atoms, with about 15 Å or more of each crystal, k-points that span 38 Å or more, a Gaussian smearing of 0.1 eV and no search for lower electronic states. Each crystal's potential comes from a bulk run of its own. The plane waves fade out smoothly around 450 eV in r²SCAN, 360 eV in PBEsol and 570 eV in LAK. The conductance per area, G, is averaged over the electrons' energies at 300 K, with the atoms at rest, and is summed over 100 inequivalent k-points in r²SCAN, on a fixed mesh of 14×14. With G₁ and G₂ the perfect crystals' ballistic conductances, the specific resistance is 1/G − (1/G₁ + 1/G₂)/2, a formula that takes the arriving electrons' directions to be randomised. 1 fΩ m² is 10⁻¹⁵ Ω m².", "adhesion": "The work of separation is the least that was found for a cut at the join, with the foreign atoms free to take any place on either face, so a fast crack may need more. The leads' atoms only relax after each such move, though that can rebuild a face. None comes from or goes to the bulk on parting, so the faces keep any vacancies of the join. The potentials relaxed 1,665 partings, and r²SCAN their best 6. Those came from two independent searches, whose works differed by 0.02 J/m² (0.4%). They tried other places for the foreign atoms only in cuts that ran among them or within about a plane of the nearest, though then from any depth, and only relaxed the other cuts. Each half keeps the stack's plane lattice, and was shaken and relaxed by r²SCAN, with no other search for reconstructions. The energies are single points with 28 k-points and 0.15 eV of smearing, extrapolated to none, each with a search for lower electronic states, which tries other magnetic orders in r²SCAN only. PBEsol and RPBE use r²SCAN's structures, scaled evenly to their own mean volume of the two leads."}, "checks_and_errors": {"resistance": "This method missed its lab check. On sharp joins of 27 pairs of elemental metals, the main method differed from the resistances measured in cold, mostly sputtered multilayers by a factor of 1.8 on average, with 16 too high, and several off by over threefold. A magnet counted by a quarter of the sum of its two spins' resistances. Without the 4 pairs that mix most in those samples the mean factor was 1.6. Where two pairs' measurements differ by over 75%, it ordered them rightly 83% of the time. Through a layer of h-BN it was many orders of magnitude under the one measurement, whose transferred sheet may not have been in clean contact. We found no usable measurement for a conducting liner, a residue or a compound's join. As a second code, SIESTA with TBtrans repeated 88 of our smaller junctions in PBEsol, on the same structures and by the same formula. Of those, 53 had a liner or residue, and 81 were drawn at random. It gave no result on 2 more. It hadn't finished 2 more. Our DFT code's whole resistance differed from SIESTA's by a median 1.9%, and by at most 17%.", "adhesion": "Works of adhesion missed our lab check, on 12 similar pairs, nearly all with Cu. Clean cells at 0 K differed from the measurements, most of which were made hot, by 99% of their size on average (10 too high).", "our_tests_of_these_stacks": "In 12 stacks, longer leads with refined k-points moved the resistance by under 4%, but by 9% through graphene. In eight, denser k-points moved the work by under 1%. The structure is far less sure. Nearly tied forms have differed twofold in resistance. In ten such joins a repeat of 1.6 to 2 times the area, with nearly the same amount, changed the resistance by a median 11% and by up to 33%. It changed the work by a median 11% and by up to 43%, except that the weakest join's doubled. Those changes include any misses of the searches. In 12 drawn at random, a search of twice the effort from another seed ended over 0.01 J/m² lower twice and higher twice, by up to 0.09 J/m² (about 4% of a typical work). ", "limits": "A join with foreign atoms is in the lowest form that was found with the conductors' faces free to rearrange, and not as a process would leave it. Leads of one conductor are aligned or twinned, so their clean join has no ordinary grain boundary and little or no resistance, whereas two conductors' has its own. The repeat is too small for wide islands. Semilocal functionals can make an oxide or a halide conduct too well."}, "layers_in_r²SCAN": {"lower Ru": {"crystal": "hcp", "surface_cells": 9, "principal_strains_in_the_plane_percent": [0.0, 0.0], "strain_along_the_normal_percent": 0.0}, "B": {"atoms": {"B": 7}, "atoms_per_nm2": 12.3, "range_of_their_heights_A": 0.0}, "upper Ru": {"crystal": "hcp", "surface_cells": 9, "principal_strains_in_the_plane_percent": [0.0, 0.0], "strain_along_the_normal_percent": 0.0, "least_angle_between_its_closest_rows_and_those_of_the_crystal_below_deg": 0}, "the_conductor's_atoms_at_the_join_beyond_two_perfect_faces": 0}, "resistance": {"by_method": {"r²SCAN": {"specific_resistance_fOhm_m2": 0.625, "conductance_per_fOhm_m2": 0.8236, "perfect_crystal's_ballistic_conductance_per_fOhm_m2": 1.7, "percent_of_channels_reflected": 51.5, "change_in_the_resistance_on_every_other_k_point_percent": -2.6}, "PBEsol": {"specific_resistance_fOhm_m2": 0.582, "conductance_per_fOhm_m2": 0.8521, "perfect_crystal's_ballistic_conductance_per_fOhm_m2": 1.69, "percent_of_channels_reflected": 49.6, "change_in_the_resistance_on_every_other_k_point_percent": -2.2}, "LAK": {"specific_resistance_fOhm_m2": 0.677, "conductance_per_fOhm_m2": 0.7917, "perfect_crystal's_ballistic_conductance_per_fOhm_m2": 1.71, "percent_of_channels_reflected": 53.6, "change_in_the_resistance_on_every_other_k_point_percent": -3.0}}, "range_across_methods_as_percent_of_their_mean": 15.2, "what_it_adds_to_a_via_of_10_by_10_nm_in_r²SCAN_ohm": 6.25}, "adhesion": {"the weakest cut": {"work_of_separation_J_m2": {"r²SCAN": 5.41, "PBEsol": 5.92, "RPBE": 4.63}, "B_atoms_on_each_half": {"lower": 3, "upper": 4}, "outer_layers_of_each_relaxed_half_ending_at_its_face": {"lower": "9 Ru / 3 B / 1 Ru", "upper": "9 Ru / 8 Ru + 4 B (over 1.6 Å)"}, "work_functions_of_the_parted_faces_in_r²SCAN_eV": {"lower half": 4.17, "upper half": 5.23}, "bonds_that_formed_on_parting": {"B-B": 2}}}, "other_low_forms": [{"r²SCAN_energy_over_the_given_form_J_m2": 0.018, "r²SCAN_specific_resistance_fOhm_m2": 0.62}, {"r²SCAN_energy_over_the_given_form_J_m2": 0.029, "r²SCAN_specific_resistance_fOhm_m2": 0.612}], "with_copper_for_comparison": {"Cu(111) | about 12 B atoms per nm² | Cu(111)": {"specific_resistance_fOhm_m2": {"r²SCAN": 0.468, "PBEsol": 0.457, "LAK": 0.488}, "work_of_separation_J_m2": {"r²SCAN": 2.4, "PBEsol": 2.64, "RPBE": 1.69}}}, "bonds_and_charges_in_r²SCAN": {"B": {"its_atoms": {"B": {"atoms": 7, "mean_bader_charge_e": -0.01}}, "their_neighbours": {"B-B": {"shortest_A": 2.59}, "B-Ru": {"shortest_A": 2.12, "within_2.75_A": {"for_each_atom": 6.0, "mean_A": 2.13}}}, "the_leads'_atoms_that_it_touches_beyond_that_range": {"Ru": {"atoms": 18, "mean_bader_charge_e": 0.01}}}, "the leads' deeper relaxed planes": {"lower Ru": {"Ru": {"atoms": 18, "mean_bader_charge_e": 0.0}}, "upper Ru": {"Ru": {"atoms": 18, "mean_bader_charge_e": 0.0}}}, "net_bader_charge_e_per_nm2": {"B": -0.1}}, "notes": ["From the bottom up, the repeat's layers of atoms around the B are 9 Ru / 9 Ru / 7 B / 9 Ru / 9 Ru, with 2.1, 1.4, 1.4 and 2.1 Å between their mean heights. The plane there that the fewest bonds between the leads' atoms cross has 16% as many as in the lower crystal, counting a bond as fading from 2.72 to 3.04 Å.", "On parting, 1 Ru of the leads moved by over 1 Å (up to 3.1), and the work includes whatever that rebuilding gains."], "structure": {"about": "The relaxed slab. Its first 18 atoms and its next 18 are perfect crystal, which the lower and the upper lead continue.", "cell_A": [[8.1127, 0.0, 0.0], [-4.0563, 7.0258, 0.0], [0.0, 0.0, 33.0]], "atoms_A": [["Ru", 0.0, 0.0, 8.631], ["Ru", -1.352, 2.342, 8.631], ["Ru", -2.704, 4.684, 8.631], ["Ru", 2.704, 0.0, 8.631], ["Ru", 1.352, 2.342, 8.631], ["Ru", 0.0, 4.684, 8.631], ["Ru", 5.408, 0.0, 8.631], ["Ru", 4.056, 2.342, 8.631], ["Ru", 2.704, 4.684, 8.631], ["Ru", -2.704, 6.245, 6.5], ["Ru", 0.0, 1.561, 6.5], ["Ru", -1.352, 3.903, 6.5], ["Ru", 0.0, 6.245, 6.5], ["Ru", 2.704, 1.561, 6.5], ["Ru", 1.352, 3.903, 6.5], ["Ru", 2.704, 6.245, 6.5], ["Ru", 5.408, 1.561, 6.5], ["Ru", 4.056, 3.903, 6.5], ["Ru", -2.705, 4.684, 24.295], ["Ru", -1.353, 2.342, 24.295], ["Ru", -0.001, 0.0, 24.295], ["Ru", 2.704, 4.684, 24.295], ["Ru", 4.056, 2.342, 24.295], ["Ru", 5.408, 0.0, 24.295], ["Ru", 0.0, 4.684, 24.295], ["Ru", 1.352, 2.342, 24.295], ["Ru", 2.704, 0.0, 24.295], ["Ru", -1.353, 3.904, 26.426], ["Ru", -0.001, 1.562, 26.426], ["Ru", -2.705, 6.245, 26.426], ["Ru", 4.056, 3.904, 26.426], ["Ru", 5.408, 1.562, 26.426], ["Ru", 2.704, 6.245, 26.426], ["Ru", 1.352, 3.904, 26.426], ["Ru", 2.704, 1.562, 26.426], ["Ru", 0.0, 6.245, 26.426], ["Ru", -2.67, 6.262, 15.017], ["Ru", -0.027, 1.574, 15.008], ["Ru", -1.352, 3.871, 15.008], ["Ru", -0.034, 6.262, 15.017], ["Ru", 2.704, 1.521, 15.017], ["Ru", 1.336, 3.892, 15.038], ["Ru", 2.704, 6.262, 15.038], ["Ru", 5.435, 1.574, 15.008], ["Ru", 4.072, 3.892, 15.038], ["Ru", 0.006, -0.003, 12.885], ["Ru", -1.352, 2.342, 12.885], ["Ru", -2.703, 4.69, 12.885], ["Ru", 2.704, 0.0, 12.895], ["Ru", 1.357, 2.337, 12.885], ["Ru", -0.001, 4.69, 12.885], ["Ru", 5.402, -0.003, 12.885], ["Ru", 4.051, 2.337, 12.885], ["Ru", 2.704, 4.683, 12.91], ["Ru", -2.704, 6.245, 10.74], ["Ru", -0.001, 1.561, 10.756], ["Ru", -1.352, 3.901, 10.756], ["Ru", -0.001, 6.245, 10.74], ["Ru", 2.704, 1.56, 10.741], ["Ru", 1.355, 3.903, 10.754], ["Ru", 2.704, 6.242, 10.755], ["Ru", 5.41, 1.561, 10.756], ["Ru", 4.054, 3.903, 10.754], ["Ru", -1.352, 3.871, 17.918], ["Ru", -0.027, 1.574, 17.917], ["Ru", -2.67, 6.262, 17.909], ["Ru", 4.072, 3.892, 17.888], ["Ru", 5.435, 1.574, 17.917], ["Ru", 2.704, 6.262, 17.888], ["Ru", 1.336, 3.892, 17.888], ["Ru", 2.704, 1.522, 17.909], ["Ru", -0.035, 6.262, 17.909], ["Ru", -2.704, 4.69, 20.041], ["Ru", -1.352, 2.342, 20.041], ["Ru", 0.006, -0.003, 20.041], ["Ru", 2.704, 4.684, 20.016], ["Ru", 4.051, 2.337, 20.041], ["Ru", 5.402, -0.003, 20.041], ["Ru", -0.001, 4.69, 20.041], ["Ru", 1.357, 2.337, 20.041], ["Ru", 2.704, 0.0, 20.031], ["Ru", -1.353, 3.901, 22.17], ["Ru", -0.002, 1.561, 22.17], ["Ru", -2.704, 6.245, 22.186], ["Ru", 4.053, 3.904, 22.172], ["Ru", 5.409, 1.561, 22.17], ["Ru", 2.704, 6.242, 22.171], ["Ru", 1.354, 3.904, 22.172], ["Ru", 2.704, 1.56, 22.185], ["Ru", -0.001, 6.245, 22.186], ["B", 2.704, 4.683, 16.463], ["B", 0.044, 0.036, 16.463], ["B", -2.649, 4.7, 16.463], ["B", 4.068, 2.282, 16.463], ["B", 5.363, 0.036, 16.463], ["B", 1.34, 2.282, 16.463], ["B", -0.056, 4.7, 16.463]]}, "run_times": ["r²SCAN relaxation of a bulk crystal, in our DFT code (2 atoms): 7 s on 8 vCPUs (AMD EPYC).", "r²SCAN relaxation of the bulk crystals on their common plane lattice, in our DFT code (2 atoms): 11 s on 8 vCPUs (AMD EPYC).", "search for the stack's forms with the learned potentials PET-MAD-XS and PET-MAD, 4 runs (97 atoms): 1,087 to 1,582 s each on 16 vCPUs (AMD EPYC, Intel Xeon).", "r²SCAN relaxation of the stack, in our DFT code, 15 runs (94 to 97 atoms): 189 to 440 s each on 16 vCPUs (AMD EPYC, Intel Xeon).", "r²SCAN single point of a strained bulk crystal, in our DFT code (2 atoms): 19 s on 8 vCPUs (AMD EPYC).", "r²SCAN single point, in our DFT code, 5 runs (48 to 97 atoms): 850 to 3,097 s each on 16 vCPUs (AMD EPYC, Intel Xeon).", "search for the weakest cut with the learned potentials PET-MAD-XS and PET-MAD, 2 runs (97 atoms): 313 to 420 s each on 16 vCPUs (AMD EPYC, Intel Xeon).", "r²SCAN relaxation of one of the parted halves, in our DFT code, 12 runs (36 to 61 atoms): 52 to 162 s each on 16 vCPUs (AMD EPYC, Intel Xeon).", "PBEsol relaxation of a bulk crystal, in our DFT code (2 atoms): 10 s on 8 vCPUs (AMD EPYC).", "PBEsol single point, in our DFT code, 3 runs (48 to 97 atoms): 156 to 793 s each on 16 vCPUs (AMD EPYC, Intel Xeon).", "RPBE relaxation of a bulk crystal, in our DFT code (2 atoms): 7 s on 8 vCPUs (AMD EPYC).", "RPBE single point, in our DFT code, 3 runs (48 to 97 atoms): 210 to 1,587 s each on 16 vCPUs (AMD EPYC, Intel Xeon).", "r²SCAN transmission in our DFT code, 3 runs (196 atoms): 1,411 to 2,295 s each on 32 vCPUs (AMD EPYC, AMD EPYC 9755).", "PBEsol transmission in our DFT code (196 atoms): 2,891 s on 32 vCPUs (Intel Xeon).", "LAK transmission in our DFT code (196 atoms): 1,480 s on 32 vCPUs (AMD EPYC)."]}